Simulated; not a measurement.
{"formula": "EuCdPb", "space_group": "P6_3mc", "property": "magnetic ordering temperature, exchange couplings and magnons", "method": {"name": "r²SCAN+U (U = 5.4 eV on Eu) linear response, with a classical Monte Carlo", "program": "The DFT code and UppASD 6.0.2"}, "notes": ["These values belong to the calculated collinear order, which may well not be the real one, and another order would have others.", "The spins are turned slightly, with all the electrons free to relax, and the energy is mapped on E = −Σ J e·e over pairs of unit vectors, so a positive J favours parallel spins.", "The model leaves out anisotropy, which can hold a collinear order against a small gain.", "The Curie–Weiss temperature is much rougher than an ordering temperature, and can have the wrong sign where couplings compete.", "A coupling's neighbours are the number of such pairs that an atom of its first site has, on average.", "The values leave out spin–orbit coupling.", "The remaining notes are on the crystal's structure and ground state.", "r²SCAN puts Eu's filled 4f levels too high, which narrows the gap of a compound of divalent Eu or closes it, and its volume can be 5% too small.", "r²SCAN can choose the wrong magnetic order in a metal."], "caution": "Some of these results are doubtful; see the notes after them.", "values": {"curie_temperature_K": null, "mean_field_temperature_K": null, "curie_weiss_temperature_K": -17, "model_keeps_the_order": false, "magnon_bandwidth_meV": null, "mean_spins_with_what_they_induce_μB": {"Eu": 7.03}, "chief_couplings": [{"pair": "Eu–Eu", "distance_Å": 3.98, "neighbours": 2, "J_meV": 2.6}, {"pair": "Eu–Eu", "distance_Å": 5.02, "neighbours": 6, "J_meV": -0.24}, {"pair": "Eu–Eu", "distance_Å": 6.41, "neighbours": 12, "J_meV": 0.04}, {"pair": "Eu–Eu", "distance_Å": 7.97, "neighbours": 2, "J_meV": 0.27}, {"pair": "Eu–Eu", "distance_Å": 8.7, "neighbours": 6, "J_meV": -0.13}, {"pair": "Eu–Eu", "distance_Å": 9.42, "neighbours": 12, "J_meV": -0.16}, {"pair": "Eu–Eu", "distance_Å": 9.57, "neighbours": 6, "J_meV": -0.48}, {"pair": "Eu–Eu", "distance_Å": 9.57, "neighbours": 6, "J_meV": 0.03}]}, "structure": {"cell": {"a": 5.025, "c": 7.967}, "sites": [["Eu", "2a", 0, 0, 0], ["Cd", "2b", "1/3", "2/3", 0.2009], ["Pb", "2b", "1/3", "2/3", 0.7917]], "relaxed_in": "r²SCAN", "starting_structure": "a calculated one from the Materials Project"}, "ground_state": {"method": "r²SCAN", "program": "dft", "energy_above_hull_meV_per_atom": 0, "magnetic_order": "ferromagnetic", "kind_of_order_is_decided_in_this_method": false}, "notes_on_the_results": {"notes": ["Europium's couplings are weak, so they can be sensitive to the PAW data, to the U, and to the orbitals on which that acts, which here are orthogonalised pseudo-atomic ones.", "In this calculation it is a metal.", "All of one atom's couplings add up to: Eu −4.48 meV. The model fades them out between 12 and 24 Å, and each sum is of the faded ones, though the chief couplings are given whole. Couplings that aren't listed change these sums markedly.", "Cooled in UppASD, the model ends in a spiral with a period of about 12 Å, 6.5 meV per spin below this order. In that state the Eu–Eu pairs at 9.42 Å that are parallel in this order have a mean cosine of −0.14, and the Eu–Eu pairs at 9.57 Å that are parallel in this order have a mean cosine of −0.45.", "In a classical Monte Carlo (UppASD) the cooled state orders at 19 K, against 33 K in mean field. Since that state isn't the collinear order that was calculated, neither of its temperatures is given as a value. Couplings from small turns may not hold so far from the calculated order, so they suggest only that turning some spins would lower it.", "The response is on a k-mesh of 700 points, with a smearing of 0.1 eV.", "A metal's distant couplings converge slowly. In our test on 142 metals of up to 16 atoms, by the force theorem, a k-mesh 1.5 times as fine, with the couplings faded out by 36 Å, changed the mean-field temperature by a median 1%. It changed those stiffnesses and magnon speeds that we would give as values by a median 3%, and one in ten by over 14%, and it reversed the order's stability against small turns in 9 of the metals.", "The remaining notes are on the crystal's structure and ground state.", "Learned potentials relaxed some other structures of this formula and put them higher, and DFT didn't calculate them, so one may still be lower.", "The magnetic order is undecided, since the lowest states are too close to rank with confidence."]}, "run_times": {"this_property": ["r²SCAN+U single point (6 atoms, 108 k-points, spin-polarised, light settings): 17 s on 4 vCPUs (AMD EPYC).", "r²SCAN+U single point with exchange couplings (6 atoms, 700 k-points, spin-polarised): 3.2 min on 60 vCPUs (Intel Xeon).", "UppASD, classical Heisenberg Monte Carlo temperature scan with the model's ground state (2 spins and 672 couplings per cell, supercells of some thousands of spins): 4.7 min on 2 vCPUs (AMD EPYC).", "Together these used 3.4 vCPU-hours."]}}